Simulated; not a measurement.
{"formula": "Ag2AlTeSe4", "space_group": "P1", "property": "electric field gradients and quadrupole couplings", "method": {"name": "r²SCAN+rVV10", "program": "dft", "known_error": "In our tests on 74 crystals, 83 quadrupole couplings of various elements lay typically 10% from the measured ones, and within 25% four times in five, though small ones can be far off."}, "notes": ["The gradients are for atoms at rest. Vzz is the tensor's principal value of largest size. A coupling is the size of eQVzz/h, for the isotope's tabulated quadrupole moment Q (Stone, IAEA, INDC(NDS)-0833, 2021). A site's number counts its element's sites in the structure's order.", "Spin–orbit coupling is left out, which can move the gradients at and beside Te. In our tests it moved some heavy elements' by next to nothing, and Bi's in Bi₂Se₃ by over half."], "caution": "Some of these results are doubtful; see the notes after them.", "values": {"sites": {"Ag1": {"Vzz_1e21_V_per_m2": 4.86, "asymmetry": 0.81}, "Ag2": {"Vzz_1e21_V_per_m2": -9.46, "asymmetry": 0.94}, "Al": {"Vzz_1e21_V_per_m2": 0.55, "asymmetry": 0.99, "isotope": "27Al", "quadrupole_coupling_size_MHz": 1.96, "highest_NQR_line_MHz": 0.519}, "Te": {"Vzz_1e21_V_per_m2": -68.5, "asymmetry": 0.19}, "Se1": {"Vzz_1e21_V_per_m2": -4.52, "asymmetry": 0.93}, "Se2": {"Vzz_1e21_V_per_m2": 35.4, "asymmetry": 0.36}, "Se3": {"Vzz_1e21_V_per_m2": 13.7, "asymmetry": 0.08}, "Se4": {"Vzz_1e21_V_per_m2": 9.69, "asymmetry": 0.64}}}, "structure": {"cell": {"a": 5.637, "b": 6.299, "c": 6.71, "alpha": 109.04, "beta": 109.44, "gamma": 96.75}, "sites": [["Ag", "1a", 0, 0, 0], ["Ag", "1a", 0.0694, 0.7767, 0.5779], ["Al", "1a", 0.6817, 0.2647, 0.5646], ["Te", "1a", 0.6445, 0.4948, 0.1126], ["Se", "1a", 0.0442, 0.5731, 0.8471], ["Se", "1a", 0.3567, 0.3911, 0.3174], ["Se", "1a", 0.5439, 0.0694, 0.7773], ["Se", "1a", 0.8409, -0.0081, 0.3387]], "relaxed_in": "r²SCAN+rVV10", "starting_structure": "a calculated one from the Alexandria database"}, "ground_state": {"method": "r²SCAN+rVV10", "program": "dft", "energy_above_hull_meV_per_atom": 118, "magnetic_order": "none"}, "notes_on_the_results": {"notes": ["By Löwdin's projections, Al's p orbital along the axis of Vzz holds 0.56 electrons, and the two across it 0.58 each on average. These counts move charge from anions to cations, so they compare only between sites with like neighbours, and to about 0.03 electron. In our tests an imbalance of under 0.2 electron followed the gradient poorly.", "At Ag1, Ag2, Te, Se1, Se2, Se3 and Se4, a coarser mesh of k-points may change the gradient by up to a quarter, or by 0.04 × 10²¹ V/m² where it is small.", "Where the asymmetry is near 1, Vzz's sign and axis say little."]}, "run_times": {"this_property": ["r²SCAN+rVV10 single point with electric field gradients, 2 runs (8 atoms): 80 s (990 k-points) and 1.9 min (2,145 k-points) on 16 vCPUs (AMD EPYC).", "r²SCAN+rVV10 single point (8 atoms, 448 k-points): 36 s on 16 vCPUs (AMD EPYC).", "Together these used 62 vCPU-minutes."]}}